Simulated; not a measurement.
{"formula": "NaNiF3", "space_group": "Pnma", "property": "electronic permittivity and Born charges", "method": {"name": "HSE06 perturbation theory, with the ions held, on the structure from r²SCAN+U (U = 2.4 eV on Ni), in its magnetic order", "program": "dft", "known_error": "In our tests of HSE06 on 15 magnetic insulators, beside four in which it gave no value or didn't finish, the electronic permittivity was typically 6% from the measured one, and no crystal's mean error was much over 10%, except in two compounds of Eu, whose values were 20 and 51% too high."}, "notes": ["The indices and the reflectance, at normal incidence, hold well below the gap and above the vibrations, and the polarisability is by Clausius and Mossotti's relation. A single permittivity is a mean over directions, and the single index and the reflectance follow from the mean electronic permittivity. The principal indices are listed lowest first, and the birefringence is their spread.", "Tensors have x along a and y in the plane of a and b, and a Born tensor is that of the atom at its site's listed position, with a row for each direction of the field. An element's sites are numbered in the structure's order.", "The structure's stability wasn't tested in HSE06.", "The remaining notes are on the crystal's structure and ground state.", "In our tests on five chlorides and bromides, the gap in r²SCAN with a U was up to 1.5 eV too narrow. We have tested no fluoride, whose gap may be several eV too narrow.", "r²SCAN+U can choose the wrong magnetic order, or give one to a crystal that really has none."], "values": {"electronic_permittivity": 2.21, "refractive_index": 1.49, "principal_refractive_indices": [1.485, 1.486, 1.488], "birefringence": 0.003, "reflectance_below_the_gap": 0.038, "electronic_polarisability_Å3_per_formula_unit": 3.87, "electronic_permittivity_tensor": [[2.21, 0, 0], [0, 2.21, 0], [0, 0, 2.2]], "born_charges_e": [{"site": "Na", "mean": 1.09, "tensor": [[1.09, 0, 0.03], [0, 1.1, 0], [0.01, 0, 1.09]]}, {"site": "Ni", "mean": 2.12, "tensor": [[2.14, -0.02, -0.08], [-0.06, 2.12, -0.1], [0.09, 0.12, 2.1]]}, {"site": "F1", "mean": -1.06, "tensor": [[-0.74, 0, -0.02], [0, -1.63, 0], [0.02, 0, -0.82]]}, {"site": "F2", "mean": -1.07, "tensor": [[-1.24, 0.03, 0.42], [0.02, -0.79, 0], [0.42, 0, -1.19]]}]}, "measured": ["Measured: refractive index 1.462 (at 589 nm)."], "structure": {"cell": {"a": 5.539, "b": 7.652, "c": 5.325}, "sites": [["Na", "4c", 0.0622, 0.25, 0.4819], ["Ni", "4a", 0, 0, 0], ["F", "4c", 0.4633, 0.25, 0.6073], ["F", "8d", 0.1997, 0.5557, 0.6954]], "relaxed_in": "r²SCAN+U (U = 2.4 eV on Ni)", "starting_structure": "a measured one from the Crystallography Open Database"}, "ground_state": {"method": "r²SCAN+U", "program": "dft", "energy_above_hull_meV_per_atom": 0, "magnetic_order": "antiferromagnetic"}, "run_times": {"this_property": ["HSE06 single point (20 atoms, 18 k-points, spin-polarised): 33 s on 16 vCPUs (AMD EPYC).", "HSE06 DFPT permittivity and Born charges with their ground state (20 atoms, 18 k-points, further k-points of its own for the field's response, spin-polarised): 7.7 min on 16 vCPUs (AMD EPYC).", "Together these used 2.2 vCPU-hours."]}}